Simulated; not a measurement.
{"formula": "Mg4InSn4", "space_group": "I4/m", "property": "optical response and colour of a metal", "method": {"name": "r²SCAN", "program": "dft", "known_error": "In our tests on 21 metals, its reflectance near 633 nm missed the measured one by 4 percentage points in the median, but by 19 to 28 in copper, TiN and AuAl₂, and in an earlier test by 38 in VN."}, "notes": ["The spectrum is that of independent particles, without local fields or spin–orbit coupling. The free electrons' damping isn't calculated, but taken as 0.1 eV. The transitions between bands are smeared by 0.1 eV, and their lifetimes, which would smooth peaks and dips, are left out.", "A reflectance is a flat surface's at normal incidence, and the colour is that of its mirror reflection in daylight. They and ε are means over polarisations. The film is free-standing and has that mean ε, and the sunlight is AM1.5G. The sphere is far smaller than the wavelength, and a value for a range is a mean over photon energy. The dip is the lowest clear local minimum from 390 to 750 nm, and its place is only rough.", "The lowest plasmon is taken as the first energy at which ε₁ rises through zero with an ε₂ under 2, or under 5 if that zero is sharp. The strongest peak of energy loss can lie far higher. Over 8 eV ε₁ often grazes zero, so the plasmon can be many eV wide, and another zero could have counted. Its energy hasn't been tested against measurement.", "The remaining notes are on the crystal's structure and ground state.", "r²SCAN puts grey tin, the reference for Sn, about 0.1 eV per atom too far below white tin, the metal (against the real difference in Mehl et al., arXiv:2010.07168). So a metal's formation energy can be about 0.1 eV too high for each Sn atom, as our fit to measured intermetallics also finds, with a wide scatter. That changes its energy above the hull only where elemental Sn is a competing phase."], "structure": {"cell": {"a": 11.167, "c": 3.491}, "sites": [["Mg", "8h", 0.3149, 0.361, 0], ["In", "2a", 0, 0, 0], ["Sn", "8h", 0.0464, 0.3192, 0]], "relaxed_in": "r²SCAN", "starting_structure": "a calculated one from the Alexandria database"}, "values": {"unscreened_plasma_energy_of_free_electrons_eV": 6.67, "least_unscreened_plasma_energy_over_polarisations_eV": 6.16, "polarisation_of_plasmon_and_onset": "along c", "lowest_plasmon_eV": 12.58, "interband_onset_eV": null, "reflectance_percent": {"450 nm": 81, "550 nm": 81, "633 nm": 83, "650 nm": 84}, "permittivity_at_633_nm": {"ε1": -31, "ε2": 20}, "dip_in_reflectance": {"wavelength_nm": 510, "reflectance_percent": 79}, "interband_ε2": {"0.5 eV": 161, "0.75 eV": 109, "1 eV": 71, "1.25 eV": 57, "1.5 eV": 38, "2 eV": 19, "3 eV": 9.0, "5 eV": 1.7}, "plasmonic_quality_−ε1/ε2_at_633_nm": 1.5, "colour_CIELAB": {"L*": 92, "a*": 2, "b*": 0, "C*": 2}, "sunlight_absorbed_by_an_opaque_piece_percent": 16, "daylight_through_a_10_nm_film_percent": 15, "width_of_hyperbolic_range_eV": 0.0, "absorption_of_a_small_sphere_in_water_um2_per_um3": {"400 to 700 nm": 7.0, "700 to 1350 nm": 1.5}, "mean_interband_ε2_from_800_to_2500_nm": 81}, "ground_state": {"method": "r²SCAN", "program": "dft", "energy_above_hull_meV_per_atom": 167, "magnetic_order": "none"}, "notes_on_the_results": {"notes": ["The free electrons' plasma energy is 6.67 eV (6.2 across c and 7.6 along c). The plasmon is given for light polarised along c, where the crystal conducts best. With the transitions between bands, the lowest plasmon lies at 12.58 eV, where that polarisation's ε₁ rises through zero and ε₂, with the free electrons' part, is 0.16.", "For light polarised along c, the ε₂ of the transitions between bands is already over 1 at 0.3 eV, the lowest energy that is looked at, so no onset is given. A clear window, in which it stays under 1 just above the plasmon, is looked for only where the plasmon lies under 5 eV.", "At 633 nm, depending on the polarisation, it reflects 83% across c and 85% along c, a contrast of 3 points by the unrounded values.", "The absorption of a small sphere of it in water has no strong, clear peak between 0.5 and 5 eV, but rises to 86 μm² per μm³ by 5 eV. The sphere's plasmon needs ε₁ near −3.5 and a small ε₂."]}, "run_times": {"this_property": ["r²SCAN single point with independent-particle optics (9 atoms, 324 k-points, 162-point k-mesh for the optics, 119 bands, k·p interpolation between the k-points): 68 s on 4 vCPUs (Intel Xeon)."]}}